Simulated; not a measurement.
{"formula": "La9Ru2Ir4", "space_group": "P-3c1", "property": "Mössbauer parameters", "of": {"nucleus": "193Ir"}, "method": {"name": "r²SCAN", "program": "dft", "known_error": "These runs use's own PAW data, which differ from the ground state's."}, "notes": ["Spin–orbit coupling is left out, which can move the gradients at and beside Ir. In our tests it moved some heavy elements' by next to nothing, and Bi's in Bi₂Se₃ by over half."], "structure": {"cell": {"a": 7.243, "c": 19.478}, "sites": [["La", "6f", 0.3261, 0, 0.25], ["La", "12g", -0.0016, 0.3324, 0.5842], ["Ru", "4c", 0, 0, 0.1697], ["Ir", "4d", "1/3", "2/3", 0.334], ["Ir", "4d", "1/3", "2/3", 0.4995]], "relaxed_in": "r²SCAN", "starting_structure": "a calculated one from the Alexandria database"}, "values": {"sites": {"Ir1": {"isomer_shift_mm_per_s": 3.22, "quadrupole_splitting_mm_per_s": -2.41, "Vzz_1e21_V_per_m2": -15.6, "asymmetry": 0, "Vzz_axis": "along c (towards a neighbouring Ir)"}, "Ir2": {"isomer_shift_mm_per_s": 3.19, "quadrupole_splitting_mm_per_s": -2.33, "Vzz_1e21_V_per_m2": -15.1, "asymmetry": 0, "Vzz_axis": "along c (towards a neighbouring Ir)"}}, "mean_isomer_shift_mm_per_s": 3.2}, "ground_state": {"method": "r²SCAN", "program": "dft", "energy_above_hull_meV_per_atom": 36, "magnetic_order": "none"}, "notes_on_the_results": {"notes": ["The parameters are for atoms at rest. Velocities are for the γ ray of 73 keV. The splitting has the sign of eQVzz, for the ground level's tabulated quadrupole moment Q of +751 mb (Stone, IAEA, INDC(NDS)-0833, 2021). A site's number counts its element's sites in the structure's order.", "By Löwdin's projections in the DFT code, Ir1's d orbitals hold 8.15 electrons, and dxy + dx²−y² − (dxz + dyz)/2 − dz² is +0.04, with z along the axis of Vzz; Ir2's d orbitals hold 8.15 electrons, and dxy + dx²−y² − (dxz + dyz)/2 − dz² is +0.04, with z along the axis of Vzz. These counts move charge from anions to cations, so they compare only between sites with like neighbours, and to about 0.03 electron. A positive imbalance makes Vzz more positive, but uneven p orbitals, which aren't counted, often outweigh it.", "The isomer shift is against Ir metal, from the density at the nucleus by a straight line that is fitted to the measured shifts of 7 sites. So few sites make the known error itself unsure, and five of them are complex ions, which we calculated in salts of our own choice."]}, "run_times": {"this_property": ["r²SCAN single point with electric field gradients (30 atoms, 144 k-points): 2.0 min on 4 vCPUs (Intel Xeon).", "r²SCAN single point with electric field gradients on a coarser k-mesh as a check (30 atoms, 72 k-points): 2.8 min on 4 vCPUs (Intel Xeon).", "r²SCAN single point (30 atoms, 144 k-points): 87 s on 16 vCPUs (Intel Xeon).", "Together these used 42 vCPU-minutes."]}}